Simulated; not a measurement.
{"formula": "SrCuGe", "space_group": "I4_1md", "property": "electric field gradients and quadrupole couplings", "method": {"name": "r²SCAN", "program": "dft", "known_error": "In our tests on 74 crystals, 83 quadrupole couplings of various elements lay typically 10% from the measured ones, and within 25% four times in five, though small ones can be far off."}, "notes": ["The gradients are for atoms at rest. Vzz is the tensor's principal value of largest size. A coupling is the size of eQVzz/h, for the isotope's tabulated quadrupole moment Q (Stone, IAEA, INDC(NDS)-0833, 2021)."], "caution": "Some of these results are doubtful; see the notes after them.", "values": {"sites": {"Sr": {"Vzz_1e21_V_per_m2": -1.95, "asymmetry": 0.42, "isotope": "87Sr", "quadrupole_coupling_size_MHz": 14.4, "highest_NQR_line_MHz": 2.36}, "Cu": {"Vzz_1e21_V_per_m2": 7.14, "asymmetry": 0.22, "Vzz_axis": "at right angles to c", "isotope": "63Cu", "quadrupole_coupling_size_MHz": 38.0, "highest_NQR_line_MHz": 19.2}, "Ge": {"Vzz_1e21_V_per_m2": 4.92, "asymmetry": 0.54, "isotope": "73Ge", "quadrupole_coupling_size_MHz": 23.3, "highest_NQR_line_MHz": 3.8}}}, "structure": {"cell": {"a": 4.338, "c": 14.605}, "sites": [["Sr", "4a", 0, 0, 0], ["Cu", "4a", 0, 0, 0.4148], ["Ge", "4a", 0, 0, 0.5827]], "relaxed_in": "r²SCAN", "starting_structure": "a calculated one from the Alexandria database"}, "ground_state": {"method": "r²SCAN", "program": "dft", "energy_above_hull_meV_per_atom": 31, "magnetic_order": "none"}, "notes_on_the_results": {"notes": ["By Löwdin's projections, Cu's d orbitals hold 9.71 electrons, and dxy + dx²−y² − (dxz + dyz)/2 − dz² is −0.07, with z along the axis of Vzz. These counts move charge from anions to cations, so they compare only between sites with like neighbours, and to about 0.03 electron. A positive imbalance makes Vzz more positive, but uneven p orbitals, which aren't counted, often outweigh it.", "At Sr and Ge, a coarser mesh of k-points may change the gradient by up to a quarter, or by 0.04 × 10²¹ V/m² where it is small.", "The remaining notes are on the crystal's structure and ground state.", "Another structure of this formula, one built by analogy with a form of SrCuSi, in space group P6_3/mmc, lies 14 meV per atom below the crystal."]}, "run_times": {"this_property": ["r²SCAN single point with electric field gradients (6 atoms, 3,087 k-points): 19 s on 16 vCPUs (AMD EPYC).", "r²SCAN single point with electric field gradients (6 atoms, 1,728 k-points): 42 s on 4 vCPUs (AMD EPYC).", "r²SCAN single point (6 atoms, 800 k-points): 28 s on 4 vCPUs (AMD EPYC).", "Together these used 9.7 vCPU-minutes."]}}